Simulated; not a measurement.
{"formula": "K2BrCl8", "space_group": "P-1", "property": "altermagnetism and spin splitting", "method": {"name": "r²SCAN+rVV10", "program": "dft", "known_error": "Its classing of a given order agreed with a second analysis for all 137 antiferromagnets in our tests, so it is as sure as the calculated order and structure."}, "notes": ["These values belong to the calculated collinear order, which may well not be the real one, and another order would have others.", "The remaining notes are on the crystal's structure and ground state.", "DFT overbinds the Cl₃⁻ ion. In our test of the free ion, Cl⁻ and Cl₂ bind by 1.07 eV in CCSD(T), but by 1.50 in r²SCAN and 1.29 in HSE06. So a crystal that holds it can seem more stable than it is, by about that difference for each ion. In our tests on three salts of Br₃⁻ and I₃⁻, which are measured from the solid halogens, r²SCAN and HSE06 differed by under 0.1 eV, against 0.6 to 0.7 for those of F₃⁻.", "r²SCAN+rVV10 can choose the wrong magnetic order, or give one to a crystal that really has none."], "caution": "The crystal's structure or ground state is in some doubt; see the notes after the results.", "values": {"is_altermagnet": false, "largest_spin_moment_within_a_sphere_μB": 0.17}, "structure": {"cell": {"a": 4.867, "b": 7.755, "c": 8.712, "alpha": 81.84, "beta": 96.24, "gamma": 83.79}, "sites": [["K", "2i", 0.2235, 0.7449, 0.6185], ["Br", "1a", 0, 0, 0], ["Cl", "2i", -0.0545, 0.6492, 0.2923], ["Cl", "2i", 0.3392, 0.1387, 0.6029], ["Cl", "2i", 0.2112, 0.4506, 0.197], ["Cl", "2i", 0.3708, 0.798, 0.9663]], "relaxed_in": "r²SCAN+rVV10", "starting_structure": "a calculated one from the Alexandria database"}, "ground_state": {"method": "r²SCAN+rVV10", "program": "dft", "energy_above_hull_meV_per_atom": 95, "magnetic_order": "antiferromagnetic", "kind_of_order_is_decided_in_this_method": false}, "notes_on_the_results": {"notes": ["In the calculated order, spins are parallel out to 2.33 Å, and opposed in all of the Br–Cl4 pairs at 3.59 Å and in all of the Cl4–Cl4 pairs at 3.60 Å. An element's sites are numbered as they come in the structure. The real crystal's pattern can be another.", "It isn't an altermagnet, since a translation takes one spin's atoms to the other's, which makes the two spins' bands the same at every k-point. None of the orders that were searched is one.", "The remaining notes are on the crystal's structure and ground state.", "The crystal's relaxation moved far from the starting structure.", "Started from a learned potential's guess instead, DFT relaxes the crystal into another form, with space group P-1 and 27.86 Å³ per atom, which is 8 meV per atom lower.", "Another structure of this formula, one from Alexandria in space group P-1 too but with its atoms arranged differently, lies 17 meV per atom below the crystal.", "In r²SCAN+rVV10, a gap as narrow as this crystal's is often half the real one, or less."]}}